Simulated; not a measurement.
{"formula": "NaBaMoN3", "space_group": "C2/c", "property": "relaxed structure and formation energy", "method": {"name": "r²SCAN", "program": "dft", "known_error": "On compounds other than oxides and halides in our tests, it missed measured formation enthalpies by 0.06 eV per atom and volumes by 1.6% on average. Its competing phases and elements may have used any of our builds. Put on one zero, their energies agreed within 0.13 meV per atom in nine of ten, but about one magnetic run in fifty ended in another state."}, "notes": ["A learned potential took the relaxation's first steps, and DFT finished it. No distortion of lower symmetry was looked for, except any that an order of spins or orbitals brings, so the crystal may be unstable against one.", "The hull is built from a list of measured and predicted phases of these elements, in the same method. Most of those were relaxed by a learned potential and then loosely by DFT, which in a few left the potential's cell as it was.", "In our tests the cohesive energies of 22 transition metals missed by 0.4 eV per atom on average, and a compound carries its elements' errors in proportion.", "A label such as N1 counts that element's sites, in the structure's order.", "The formation energy is relative to bcc Na, bcc Ba, bcc Mo and N₂ molecules.", "Our list of phases has no other structure of this formula, so none was compared.", "The gap in r²SCAN is typically 20 to 30% too narrow, by our tests."], "values": {"formation_energy_eV_per_atom": -0.776, "energy_above_hull_meV_per_atom": 1, "cohesive_energy_eV_per_atom": 4.63, "band_gap_eV": 1.47, "gap_is_direct": false, "least_direct_gap_eV": 1.48, "density_g_per_cm3": 5.39, "volume_Å3_per_atom": 15.33, "magnetic_order": "none", "dimensions_of_bonding": 3, "is_polar": false, "nearest_neighbours_Å": {"Mo–N": 1.82, "Na–N": 2.38, "Ba–N": 2.86}, "neighbours": {"Na": "5 N (2 at 2.38, 2 at 2.39 and 1 at 2.43 Å) [distorted NaN₅ trigonal bipyramid]", "Ba": "8 N (2 at 2.86, 2 at 2.99 and 4 at 3.03 Å) [distorted BaN₈ cube]", "Mo": "5 N (1 at 1.82, 2 at 1.92 and 2 at 2.11 Å) and 2 Mo at 3.01 Å [MoN₅ trigonal bipyramid]", "N1": "1 Mo at 1.82 Å, 1 Na at 2.43 Å and 4 Ba (2 at 2.86 and 2 at 2.99 Å)", "N2": "2 Mo at 1.92 and 2.11 Å (97° apart), 2 Na at 2.38 and 2.39 Å and 2 Ba at 3.03 Å"}, "shortest_distances_of_other_pairs_Å": {"Na–Na": 3.22, "Na–Mo": 3.27, "Na–Ba": 3.36, "Ba–Mo": 3.5, "Ba–Ba": 3.73}, "lowest_mixture_of_other_formulas": [{"formula": "Na3MoN3", "space_group": "Cc", "share_of_atoms": 0.389, "formation_energy_eV_per_atom": -0.545, "structure_is_from": "the Materials Project"}, {"formula": "Ba2Mo2N5", "space_group": "C2/m", "share_of_atoms": 0.375, "formation_energy_eV_per_atom": -0.863, "structure_is_by_analogy": true}, {"formula": "Ba3MoN4", "space_group": "Pbca", "share_of_atoms": 0.222, "formation_energy_eV_per_atom": -1.083, "structure_is_from": "the Materials Project"}, {"formula": "N2", "space_group": "Pa-3", "share_of_atoms": 0.014, "formation_energy_eV_per_atom": -0.016, "structure_is_from": "the Materials Project"}], "energy_above_that_mixture_meV_per_atom": 1}, "structure": {"cell": {"a": 5.961, "b": 11.19, "c": 5.602, "beta": 100.17}, "sites": [["Na", "4e", 0, 0.0705, 0.25], ["Ba", "4e", 0, 0.764, 0.25], ["Mo", "4e", 0, 0.451, 0.25], ["N", "4e", 0, 0.2881, 0.25], ["N", "8f", 0.2109, 0.4627, 0.9854]], "relaxed_in": "r²SCAN", "before_relaxation": {"source": "a calculated one from the Alexandria database", "space_group": "C2/c", "cell": {"a": 6.023, "b": 11.322, "c": 5.65, "beta": 100.05}, "sites": [["Na", "4e", 0, 0.0703, 0.25], ["Ba", "4e", 0, 0.7625, 0.25], ["Mo", "4e", 0, 0.4512, 0.25], ["N", "4e", 0, 0.2881, 0.25], ["N", "8f", 0.211, 0.4619, 0.9847]]}}, "notes_on_the_results": {"notes": ["Through its 5 N, Na shares edges with 2 Na, 5 Ba and 2 Mo, and corners with 2 Ba and 5 Mo. Through its 8 N, Ba shares faces with 2 Ba, edges with 5 Na, 2 Ba and 5 Mo, and corners with 2 Na, 4 Ba and 2 Mo. Through its 5 N, Mo shares edges with 2 Na, 5 Ba and 2 Mo, and corners with 5 Na and 2 Ba.", "No moments survive from a start with parallel spins.", "The band gap is indirect, from Γ to the zone-boundary point k = (0, 1, 0). The least direct gap lies at Γ. Here k is in the reciprocal axes of the conventional cell."]}, "run_times": {"relaxation_and_ground_state": ["The learned potential PET-MAD, first guess at the structure, which DFT may not use (12 atoms): 11 s on 4 vCPUs (AMD EPYC).", "r²SCAN single point, 2 runs (12 atoms): 12 s (45 k-points, spin-polarised) and 34 s (240 k-points) on 4 vCPUs (Intel Xeon).", "r²SCAN relaxation (12 atoms, 45 k-points, 5 steps): 15 s on 4 vCPUs (Intel Xeon).", "r²SCAN single point with band energies (12 atoms, 45 k-points, bands at 94 k-points): 12 s on 16 vCPUs (Intel Xeon).", "r²SCAN single point with band energies (12 atoms, 45 k-points, bands at 19 k-points): 12 s on 4 vCPUs (Intel Xeon).", "Together these used 8.8 vCPU-minutes."]}}